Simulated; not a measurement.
{"formula": "CsLiSeCl6", "space_group": "P312", "property": "effective masses", "method": {"name": "r²SCAN+rVV10 without spin–orbit coupling or phonons, as the bare bands' conductivity masses, averaged over each edge's carriers at 300 K", "program": "The DFT code and BoltzTraP2 26.3.1"}, "notes": ["A carrier's mass is the harmonic mean over directions.", "The distance to the next band is the least at one k-point, among the states within 0.1 eV of the edge.", "Coordinates of k are in the reciprocal axes of the conventional cell.", "The remaining notes are on the crystal's structure and ground state.", "The gap of a halide in r²SCAN+rVV10 is typically 25 to 35% too narrow, by our tests."], "caution": "Some of these results are doubtful; see the notes after them.", "structure": {"cell": {"a": 6.387, "c": 7.794}, "sites": [["Cs", "1a", 0, 0, 0], ["Li", "1d", "1/3", "2/3", 0.5], ["Se", "1f", "2/3", "1/3", 0.5], ["Cl", "6l", 0.3703, 0.0132, 0.6791]], "relaxed_in": "r²SCAN+rVV10", "starting_structure": "a calculated one from the Alexandria database"}, "values": {"electron_mass_mₑ": 8.4, "electron_masses_by_direction_mₑ": {"in the ab plane": 10, "along c": 6.2}, "electron_density_of_states_mass_mₑ": 9.0, "effective_density_of_conduction_states_at_300_K_per_cm3": 6.7e+20, "conduction_bottom_at": "near k = (0.33, 0.33, 0.33)", "distance_to_the_next_conduction_band_eV": 0.01, "hole_mass_mₑ": 14, "hole_masses_by_direction_mₑ": {"in the ab plane": 13, "along c": 16}, "hole_density_of_states_mass_mₑ": 20, "effective_density_of_valence_states_at_300_K_per_cm3": 2.3e+21, "valence_top_at": "near k = (0.25, 0, 0.5)", "distance_to_the_next_valence_band_eV": 0.23}, "ground_state": {"method": "r²SCAN+rVV10", "program": "dft", "energy_above_hull_meV_per_atom": 76, "magnetic_order": "none"}, "notes_on_the_results": {"on_the_method": {"known_error": "We have no test on bands as narrow as its electrons' and holes', whose masses depend strongly on the functional, and whose real carriers often hop as small polarons."}}, "run_times": {"this_property": ["r²SCAN+rVV10 single point with band energies, 3 runs (9 atoms, 48 k-points): from 7 s (bands at 2 k-points) to 15 s (bands at 33 k-points) on 4 vCPUs (Intel Xeon), summing to 31 s.", "r²SCAN+rVV10 single point with band energies, 3 runs (9 atoms, 48 k-points): from 12 s (bands at 181 k-points) to 31 s (bands at 320 k-points) on 16 vCPUs (Intel Xeon), summing to 62 s.", "BoltzTraP2, band interpolation and Boltzmann transport (9 atoms, 8 bands, 182 irreducible k-points): 6 s on 4 vCPUs (Intel Xeon).", "Together these used 19 vCPU-minutes."]}}